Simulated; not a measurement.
{"formula": "HfRhPdCu", "space_group": "F-43m", "property": "Bader charges", "method": {"name": "r²SCAN, with Bader's analysis of the density", "program": "our DFT code", "known_error": "In our tests on over 100 crystals, our DFT code's and VASP's mean charges of an element differed by 0.01 e in the median, and by about 0.3 e at most, in perchlorates, where our DFT code's match a calculation with all the electrons."}, "notes": ["A Bader charge is not an oxidation state: in a salt it's usually smaller, and in an alloy it also counts how the atoms share the space.", "Our own script averages the atoms' charges, and gives any maximum of the density on a bond between two like atoms of a non-metal or metalloid to those atoms.", "Electrons between the atoms, as in an electride, count as an atom's unless the density has a maximum there.", "The values leave out spin–orbit coupling."], "caution": "The crystal's structure or ground state is in some doubt; see the notes after the results.", "values": {"mean_charges_e": {"Hf": 1.77, "Rh": -0.94, "Pd": -0.81, "Cu": -0.02}, "mean_basin_volumes_Å3": {"Hf": 12.3, "Rh": 18.3, "Pd": 17.6, "Cu": 12.3}}, "structure": {"cell": {"a": 6.229}, "sites": [["Hf", "4a", 0, 0, 0], ["Rh", "4c", 0.25, 0.25, 0.25], ["Pd", "4d", 0.75, 0.75, 0.75], ["Cu", "4b", 0.5, 0.5, 0.5]], "relaxed_in": "r²SCAN", "starting_structure": "a calculated one from the Alexandria database"}, "ground_state": {"method": "r²SCAN", "program": "our DFT code", "energy_above_hull_meV_per_atom": 91, "magnetic_order": "none"}, "notes_on_the_results": {"notes": ["The remaining notes are on the crystal's structure and ground state.", "The crystal lies 91 meV per atom above another structure of this formula, one from Alexandria in space group Pmmm."]}, "run_times": {"this_property": ["Our DFT code, r²SCAN single point with Bader charges (4 atoms, 15×15×15 k-mesh): 14 s on 4 vCPUs (Intel Xeon)."]}}